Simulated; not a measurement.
{"formula": "Ni21Sn2P4.333B1.667", "space_group": "Fm-3m", "property": "random alloy", "of": {"alloy": "Ni21Sn2(P1-xBx)6", "x": 0.278}, "method": {"name": "r²SCAN on a special quasirandom cell of 87 atoms, at 0 K and without the entropy of mixing", "program": "The DFT code, and icet 4.0 for the arrangement", "known_error": "We have no test on such alloys, and in our tests on eight alloys of two metals, the mixing energy missed the measured or fitted one by 17 meV per atom on average, and by 48 in Cu–Au."}, "notes": ["In our tests two codes' mixing energies differed by up to 1.3 meV per atom, which here would be 0.03 eV in the interaction parameter.", "The distances are means over each shared site's 8 nearest atoms.", "r²SCAN puts grey tin, the reference for Sn, about 0.1 eV per atom too far below white tin, the metal (against the real difference in Mehl et al., arXiv:2010.07168). So a metal's formation energy can be about 0.1 eV too high for each Sn atom, as our fit to measured intermetallics also finds, with a wide scatter. That changes its energy above the hull only where elemental Sn is a competing phase."], "values": {"mixing_energy_meV_per_atom": 7.8, "interaction_parameter_eV_per_shared_site": 0.188, "formation_energy_eV_per_atom": -0.356, "net_spin_moment_μB_per_atom": 0.03, "density_g_per_cm3": 8.4, "volume_Å3_per_atom": 11.06, "volume_above_vegards_law_percent": 0.1, "mean_nearest_neighbour_distances_Å": {"Ni–P": 2.19, "Ni–B": 2.09}}, "structure": {"cell": {"a": 10.865}, "sites": [["Ni", "4a", 0, 0, 0], ["Ni", "32f", 0.3842, 0.3842, 0.3842], ["Ni", "48h", 0, 0.1725, 0.1725], ["Sn", "8c", 0.25, 0.25, 0.25], [{"P": 0.722, "B": 0.278}, "24e", 0.2645, 0, 0]], "relaxed_in": "r²SCAN", "starting_structure": "one between the relaxed Ni21Sn2P6 and Ni21Sn2B6, both begun in the structure of Ni21Sn2P6, which is a calculated one from the Materials Project"}, "ground_state": {"method": "r²SCAN", "program": "dft", "energy_above_hull_meV_per_atom": 12}, "notes_on_the_results": {"notes": ["Among measured and predicted phases the hull is of Ni10SnP3 (P-3m1), Ni21Sn2B6 (Fm-3m) and Ni, and lies 4 meV per atom below the end members in this structure, from which the mixing energy is taken.", "The mixing energy takes the end members on the cell's own k-points, and would be 7.8 meV per atom with them on their usual meshes. In our tests on small cells of metals, the k-points left errors of up to 4 meV per atom in the mixing energy.", "The cell's spins were started in the ferromagnetic order that was found for Ni21Sn2B6. No other start was tried, so a lower state may exist, and a real alloy's spins may be disordered. The mixing energy is taken from each end member's own lowest state, which for Ni21Sn2P6 has no moments.", "The structure is the supercell's average, in Ni21Sn2P6's symmetry, and the atoms lie up to 0.19 Å from its sites. A learned potential took the relaxation's first steps, and DFT finished it.", "The formation energy is relative to ferromagnetic fcc Ni, grey Sn, black P (measured enthalpies usually start from red P or else from white P, which lies higher) and α-rhombohedral B."]}, "run_times": {"this_property": ["r²SCAN single point, 5 runs (29 atoms): from 11 s (5×5×5 k-mesh, light settings) to 41 s (5×5×5 k-mesh, spin-polarised, light settings) on 4 vCPUs, summing to 2.4 min.", "r²SCAN relaxation (29 atoms, 5×5×5 k-mesh, 6 steps): 43 s on 4 vCPUs (Intel Xeon Platinum 8375C).", "r²SCAN single point with band energies (29 atoms, 5×5×5 k-mesh, bands at 47 k-points): 51 s on 4 vCPUs (AMD EPYC 9R14).", "r²SCAN single point with band energies (29 atoms, 5×5×5 k-mesh, bands at 97 k-points): 22 s on 16 vCPUs (AMD EPYC).", "r²SCAN single point with band energies (29 atoms, 5×5×5 k-mesh, bands at 9 k-points): 3 s on one H100 GPU.", "r²SCAN single point with density of states (29 atoms, 4×4×4 k-mesh, 8×8×8 k-mesh for the density of states): 52 s on 4 vCPUs (Intel Xeon).", "r²SCAN+SOC single point with density of states (29 atoms, 4×4×4 k-mesh, 8×8×8 k-mesh for the density of states): 4 s on one H100 GPU.", "The learned potential PET-OMat, first guess at the structure, which DFT may not use (29 atoms): 13 s on 4 vCPUs (AMD EPYC).", "r²SCAN single point, 4 runs (29 atoms): from 12 s (5×5×5 k-mesh, light settings) to 23 s (128 k-points, spin-polarised, light settings) on 4 vCPUs (AMD EPYC), summing to 70 s.", "r²SCAN single point, 11 runs: from 13 s (29 atoms, 256 k-points, spin-polarised, light settings) to 19 min (87 atoms, 112 k-points, spin-polarised) on 16 vCPUs (AMD EPYC), summing to 36 min.", "r²SCAN relaxation, 3 runs (spin-polarised): from 22 s (29 atoms, 5×5×5 k-mesh, 5 steps) to 14 min (87 atoms, 50 k-points, 4 steps) on 16 vCPUs (AMD EPYC), summing to 28 min.", "r²SCAN single point with band energies (29 atoms, 8×8×8 k-mesh, bands at 47 k-points, spin-polarised): 48 s on 16 vCPUs (AMD EPYC).", "The learned potential PET-OMat, relaxations of the shaken end members, with the choice of their supercell (87 atoms): 49 s on 4 vCPUs (AMD EPYC).", "icet and the learned potential PET-OMat, search for a special quasirandom structure, and its relaxation to start DFT from (87 atoms): 57 s on 4 vCPUs (AMD EPYC).", "Together these used 18 vCPU-hours and 7 s of an H100.", "Of these, the runs added for a random alloy's supercell (methods run: r²SCAN, a learned potential) used 18 vCPU-hours and 3 s of an H100.", "A calculation may also rest on runs that weren't added for it.", "Its runs, timed or not, include those on its pure end members."]}}